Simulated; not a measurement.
{"material": "amorphous SiO₂/largely crystalline HfO₂ with an oxide layer of 50% Al and 50% Lu", "family": "dipole layers between amorphous silica and largely crystalline hafnia", "design": {"dopant": "Al", "codopant": "Lu", "share": 50}, "added_cations_1e14_per_cm2": {"Al": 3.63, "Lu": 3.63}, "method": "Learned potentials made this structure. NEP89 quenched the two films, and PET-MAD relaxed them, and then, with every mass set to 25 u, melted the middle of the stack at 5000 K, held it at 3200 K for 4.5 ps, cooled it to 1400 K in 9 ps and then to 100 K, and relaxed it. r²SCAN at 500 eV (PAW, Γ point, dipole correction) then relaxed it for up to 12 steps, towards 0.12 eV/Å. Atoms tagged 0 stayed where the potentials put them, and those tagged 2 moved as one body. The undoped stacks' and crystalline oxides' values were calculated beforehand in the DFT code, with the same PAW files. A threshold shift is the vacuum step of a blank, which is the same stack with a layer of HfO₂, less this stack's.", "check_against_measurements": "This method missed its check: for six elements, differences between mean shifts were 0.32 V off, where 0.25 was allowed and predicting no change gives 0.44. That supports a large change's direction, and not its size. The other quantities are unchecked. Measured with Al alone, in other stacks: +40 mV for each 10¹⁴/cm² (Suarez-Segovia et al., IEEE Electron Device Letters), and +0.12 V for 0.56 nm of its oxide (Zheng et al., IEEE Transactions on Electron Devices, 2022). No measured shift was compared for Lu.", "limits": "There is no silicon channel, gate metal or fixed charge, and the layer was put at the interface by hand. The potentials have no explicit long-range electrostatics. PET-MAD's energies favour large dipoles more than r²SCAN's do, so it probably exaggerates differences between layers. The slab's free faces can set its gap. The melt's height is fixed by an assumed volume for each oxide, which the added thickness mostly repeats.", "note": "This is one small glass. Its step scatters from glass to glass by 0.6 to 1.2 V, depending on the layer, so only the mean of many is a prediction. A state's shares are as the DFT code divides it among the atoms, and another division would give other shares.", "zero_of_the_shifts": "The blank only adds HfO₂ to HfO₂, which should shift nothing, yet its vacuum step lies 0.26 ± 0.05 V from that of the stack with no layer, for an unknown cause. So the zero of these shifts is unsure by about that much, and those from the blank were mostly more negative than the measured ones. This layer's mean shift is negative from the blank and positive from the stack with no layer, so the calculation doesn't show which way it moves a threshold.", "threshold_shift_of_all_cells_V": {"mean": -0.135, "standard_error": 0.084, "cells": 128, "mean_from_the_stack_with_no_layer": 0.13}, "r2SCAN": {"vacuum_step_hafnia_less_silica_eV": -2.661, "slab_gap_eV": 3.333, "highest_filled_state_shares": {"Si": 0.02, "O": 0.88, "Hf": 0.0, "Lu": 0.08, "Al": 0.01}, "lowest_empty_state_shares": {"Si": 0.0, "O": 0.41, "Hf": 0.59, "Lu": 0.0, "Al": 0.0}, "threshold_shift_V": 0.356, "largest_force_left_eV_per_angstrom": 0.111, "dopants": {"Al": {"effective_coordination_number": 4.3, "oxygen_bond_angstrom": 1.807, "share_of_its_oxygens_on_Si": 0.56, "share_of_its_oxygens_on_Hf": 0.44}, "Lu": {"effective_coordination_number": 4.84, "oxygen_bond_angstrom": 2.199, "share_of_its_oxygens_on_Si": 0.89, "share_of_its_oxygens_on_Hf": 0.26}}, "Si_O_Si_bridges": 35, "oxygens_on_one_Si": 27, "O_O_bonds": 0}, "structure_from_the_learned_potentials": {"cell_angstrom": [10.5, 10.5, 29.0], "elements": "Si O Si Si Si O O Si O O Si O O O O O Si O Si O O O O Si O Si Si O O O O Si O O O Si Si Si O O O Si Si Si Si O Si O O O O O O Si O O Si O O O O O O O O O Si O O Si O O Hf Hf O O O O Hf O Hf O O O O O O O Hf O O O O Hf Hf O O O Hf Hf O O Hf Hf O O O Hf O O O O O O O Hf Hf O Hf O O O O O O O O Hf O Hf O Hf Hf O O Hf O Hf O Hf O Hf Hf O O O O Lu O Lu Al O O Lu O Lu O O Al O O Al Al O", "tags": "00010100000110000111010101100011010000111011011010101100001101001110101121222121112211121121222212212221221122112221221111221112121121122122111111111111111111111111", "positions_angstrom": [[4.517, 4.554, 6.315], [3.075, 4.313, 7.009], [4.161, 9.939, 6.333], [7.49, 6.948, 13.259], [8.043, 7.101, 6.398], [4.354, 0.558, 10.319], [4.951, 3.144, 5.659], [3.866, 0.668, 8.813], [1.1, 3.578, 8.675], [8.564, 9.489, 8.764], [5.426, 1.963, 6.676], [9.513, 0.554, 11.001], [0.9, 2.033, 12.255], [9.339, 2.092, 8.404], [1.422, 2.11, 6.568], [8.844, 5.83, 5.802], [1.598, 0.598, 7.149], [6.56, 7.16, 11.948], [9.805, 0.531, 16.342], [7.408, 9.685, 11.241], [9.036, 8.365, 6.46], [4.389, 5.458, 11.932], [6.899, 2.22, 7.241], [6.197, 2.793, 16.516], [2.257, 0.732, 8.627], [5.188, 6.716, 11.234], [8.76, 9.652, 10.371], [7.51, 6.721, 7.896], [4.508, 1.939, 8.03], [8.569, 0.456, 6.507], [0.973, 6.931, 11.953], [10.122, 7.735, 12.214], [5.689, 4.797, 7.422], [4.162, 7.929, 11.547], [2.621, 10.382, 6.113], [6.006, 6.187, 8.195], [9.541, 4.578, 6.517], [8.461, 1.982, 7.022], [2.308, 8.516, 14.308], [5.605, 6.209, 9.753], [9.664, 8.384, 10.773], [9.264, 9.726, 7.297], [4.122, 4.315, 13.075], [0.333, 4.944, 15.368], [1.624, 3.633, 7.122], [8.937, 2.126, 13.005], [1.549, 2.922, 13.442], [5.227, 0.574, 5.861], [4.723, 7.953, 14.639], [0.638, 4.596, 6.258], [10.14, 8.955, 13.268], [5.017, 7.252, 7.474], [8.774, 6.569, 18.23], [3.744, 9.253, 14.624], [9.304, 4.631, 8.151], [4.519, 5.859, 5.324], [5.155, 7.275, 5.847], [0.322, 10.137, 7.341], [7.553, 8.322, 14.175], [7.488, 0.496, 19.643], [6.736, 7.377, 5.463], [1.147, 6.246, 14.858], [4.384, 8.617, 5.426], [4.37, 9.854, 7.972], [3.992, 5.227, 14.435], [9.746, 3.263, 10.623], [9.887, 2.007, 11.665], [8.979, 3.137, 6.0], [8.684, 10.193, 15.499], [10.008, 3.449, 9.036], [5.06, 3.068, 13.034], [5.021, 1.94, 15.674], [3.726, 2.877, 22.155], [2.173, 6.641, 19.463], [8.969, 1.466, 21.67], [3.728, 1.505, 23.63], [1.979, 3.995, 21.853], [3.481, 8.107, 19.943], [0.227, 2.881, 22.151], [6.928, 2.94, 20.058], [5.406, 0.964, 19.559], [0.859, 5.092, 19.514], [5.475, 1.467, 21.669], [3.724, 6.765, 23.601], [0.725, 10.204, 16.371], [0.165, 7.593, 19.976], [3.378, 0.319, 18.849], [1.981, 9.252, 21.841], [5.363, 6.286, 15.503], [5.304, 2.369, 18.018], [7.227, 4.326, 23.674], [0.129, 2.564, 19.942], [3.723, 4.323, 23.676], [0.23, 8.135, 22.122], [5.475, 5.473, 23.239], [8.975, 3.992, 21.859], [9.349, 0.751, 17.921], [3.732, 9.561, 23.66], [8.979, 0.211, 23.247], [8.901, 9.58, 19.322], [5.474, 3.993, 21.864], [0.229, 4.326, 23.668], [7.229, 8.132, 22.126], [5.166, 4.127, 19.273], [0.226, 6.765, 23.593], [5.472, 6.72, 21.647], [3.978, 2.604, 20.109], [9.542, 5.921, 19.833], [5.484, 9.25, 21.844], [1.979, 6.725, 21.643], [9.148, 4.696, 15.523], [7.622, 2.863, 17.418], [7.224, 1.507, 23.631], [0.231, 9.563, 23.66], [0.228, 1.506, 23.621], [8.616, 2.218, 19.176], [3.731, 8.133, 22.123], [7.224, 6.766, 23.602], [6.644, 7.594, 18.38], [3.609, 5.282, 19.164], [9.307, 4.126, 18.572], [7.172, 2.73, 15.014], [8.971, 6.722, 21.644], [7.233, 9.562, 23.665], [8.978, 6.632, 12.724], [0.314, 3.832, 14.105], [7.573, 8.172, 20.074], [1.978, 5.473, 23.232], [7.998, 8.951, 17.634], [7.224, 2.879, 22.157], [2.023, 7.7, 17.654], [3.765, 8.914, 18.076], [8.976, 5.473, 23.234], [9.753, 7.641, 16.016], [5.881, 4.453, 16.633], [5.482, 0.211, 23.248], [1.982, 1.469, 21.668], [7.958, 5.018, 17.194], [8.979, 9.25, 21.842], [1.982, 0.211, 23.246], [6.624, 5.534, 18.94], [1.643, 1.091, 19.65], [1.036, 8.183, 15.887], [6.726, 5.81, 14.116], [2.26, 2.131, 14.615], [6.474, 0.572, 13.239], [0.288, 10.234, 19.764], [5.239, 9.958, 11.79], [2.538, 4.03, 12.764], [2.618, 6.78, 13.045], [8.969, 2.994, 14.621], [0.918, 4.53, 16.795], [7.157, 6.878, 16.44], [8.418, 10.278, 13.279], [1.708, 2.29, 17.995], [2.938, 1.454, 16.382], [4.84, 7.332, 17.365], [9.903, 1.971, 15.686], [0.672, 3.732, 18.348], [5.564, 9.526, 18.724], [3.543, 9.83, 16.181], [5.826, 1.912, 14.045], [8.23, 8.432, 15.871], [4.056, 10.363, 13.564]]}, "structure_after_r2SCAN": {"cell_angstrom": [10.5, 10.5, 29.0], "elements": "Si O Si Si Si O O Si O O Si O O O O O Si O Si O O O O Si O Si Si O O O O Si O O O Si Si Si O O O Si Si Si Si O Si O O O O O O Si O O Si O O O O O O O O O Si O O Si O O Hf Hf O O O O Hf O Hf O O O O O O O Hf O O O O Hf Hf O O O Hf Hf O O Hf Hf O O O Hf O O O O O O O Hf Hf O Hf O O O O O O O O Hf O Hf O Hf Hf O O Hf O Hf O Hf O Hf Hf O O O O Lu O Lu Al O O Lu O Lu O O Al O O Al Al O", "tags": "00010100000110000111010101100011010000111011011010101100001101001110101121222121112211121121222212212221221122112221221111221112121121122122111111111111111111111111", "positions_angstrom": [[4.517, 4.554, 6.315], [3.075, 4.313, 7.009], [4.161, 9.939, 6.333], [7.628, 6.821, 13.201], [8.043, 7.101, 6.398], [4.368, 0.553, 10.317], [4.951, 3.144, 5.659], [3.866, 0.668, 8.813], [1.1, 3.578, 8.675], [8.564, 9.489, 8.764], [5.426, 1.963, 6.676], [9.591, 0.47, 10.963], [1.001, 1.937, 12.133], [9.339, 2.092, 8.404], [1.422, 2.11, 6.568], [8.844, 5.83, 5.802], [1.598, 0.598, 7.149], [6.71, 7.042, 11.892], [9.969, 0.42, 16.218], [7.5, 9.568, 11.222], [9.036, 8.365, 6.46], [4.525, 5.41, 11.947], [6.899, 2.22, 7.241], [6.317, 2.64, 16.406], [2.257, 0.732, 8.627], [5.309, 6.657, 11.223], [8.84, 9.574, 10.344], [7.51, 6.721, 7.896], [4.508, 1.939, 8.03], [8.569, 0.456, 6.507], [1.091, 6.836, 11.832], [10.243, 7.631, 12.138], [5.689, 4.797, 7.422], [4.294, 7.875, 11.51], [2.621, 10.382, 6.113], [6.006, 6.187, 8.195], [9.541, 4.578, 6.517], [8.461, 1.982, 7.022], [2.422, 8.413, 14.147], [5.642, 6.137, 9.745], [9.751, 8.304, 10.72], [9.264, 9.726, 7.297], [4.251, 4.19, 13.002], [0.49, 4.834, 15.249], [1.624, 3.633, 7.122], [9.05, 2.027, 12.955], [1.682, 2.824, 13.296], [5.227, 0.574, 5.861], [4.811, 7.756, 14.492], [0.638, 4.596, 6.258], [10.275, 8.819, 13.23], [5.017, 7.252, 7.474], [8.926, 6.404, 18.093], [3.873, 9.086, 14.494], [9.304, 4.631, 8.151], [4.519, 5.859, 5.324], [5.155, 7.275, 5.847], [0.322, 10.137, 7.341], [7.674, 8.197, 14.113], [7.639, 0.332, 19.496], [6.736, 7.377, 5.463], [1.298, 6.141, 14.739], [4.384, 8.617, 5.426], [4.37, 9.854, 7.972], [4.127, 4.989, 14.424], [9.768, 3.226, 10.624], [9.968, 1.931, 11.598], [8.979, 3.137, 6.0], [8.846, 10.063, 15.409], [10.008, 3.449, 9.036], [5.21, 2.962, 12.887], [5.142, 1.818, 15.541], [3.873, 2.68, 22.016], [2.31, 6.475, 19.303], [9.116, 1.269, 21.531], [3.875, 1.307, 23.49], [2.125, 3.798, 21.714], [3.631, 7.912, 19.816], [0.374, 2.683, 22.011], [7.072, 2.765, 19.922], [5.561, 0.794, 19.425], [1.008, 4.922, 19.38], [5.621, 1.269, 21.53], [3.87, 6.567, 23.461], [0.918, 10.137, 16.202], [0.305, 7.411, 19.848], [3.516, 0.148, 18.739], [2.128, 9.054, 21.702], [5.473, 6.125, 15.412], [5.456, 2.16, 17.886], [7.373, 4.128, 23.534], [0.279, 2.401, 19.812], [3.87, 4.125, 23.536], [0.376, 7.938, 21.982], [5.621, 5.276, 23.1], [9.122, 3.795, 21.719], [9.522, 0.591, 17.802], [3.879, 9.364, 23.52], [9.126, 0.013, 23.108], [9.056, 9.411, 19.2], [5.621, 3.795, 21.724], [0.375, 4.128, 23.529], [7.376, 7.934, 21.986], [5.317, 3.966, 19.072], [0.372, 6.567, 23.454], [5.619, 6.522, 21.508], [4.136, 2.45, 19.966], [9.679, 5.742, 19.688], [5.63, 9.052, 21.705], [2.125, 6.527, 21.504], [9.307, 4.59, 15.413], [7.756, 2.705, 17.297], [7.37, 1.31, 23.492], [0.377, 9.365, 23.52], [0.375, 1.309, 23.481], [8.759, 2.063, 19.02], [3.877, 7.935, 21.984], [7.37, 6.568, 23.463], [6.781, 7.439, 18.266], [3.759, 5.117, 19.002], [9.468, 3.96, 18.415], [7.289, 2.669, 14.92], [9.117, 6.524, 21.505], [7.38, 9.364, 23.525], [9.12, 6.513, 12.671], [0.468, 3.732, 13.988], [7.729, 7.998, 19.951], [2.125, 5.276, 23.093], [8.13, 8.796, 17.525], [7.37, 2.681, 22.017], [2.155, 7.575, 17.524], [3.904, 8.756, 17.956], [9.123, 5.275, 23.095], [9.915, 7.523, 15.94], [5.972, 4.296, 16.617], [5.628, 0.013, 23.109], [2.129, 1.271, 21.529], [8.091, 4.871, 17.066], [9.125, 9.052, 21.703], [2.128, 0.013, 23.106], [6.794, 5.378, 18.842], [1.785, 0.934, 19.499], [1.178, 8.081, 15.738], [6.867, 5.669, 14.049], [2.409, 2.024, 14.451], [6.613, 0.479, 13.173], [0.458, 10.051, 19.623], [5.34, 9.903, 11.705], [2.675, 3.931, 12.624], [2.732, 6.648, 12.922], [9.095, 2.898, 14.532], [1.089, 4.41, 16.666], [7.295, 6.718, 16.337], [8.543, 10.17, 13.201], [1.848, 2.136, 17.84], [3.032, 1.259, 16.2], [4.982, 7.181, 17.239], [10.024, 1.879, 15.599], [0.829, 3.58, 18.197], [5.705, 9.356, 18.612], [3.686, 9.637, 16.06], [5.968, 1.835, 13.933], [8.386, 8.293, 15.778], [4.199, 10.251, 13.506]]}, "run_times": ["melt and quench of 2 cells with the learned potential PET-MAD, 64 runs (164 atoms): 1,995 to 9,779 s each on 4 vCPUs (AMD EPYC, Intel Xeon).", "r²SCAN relaxation, 128 runs (164 atoms): 112 to 1,323 s each on 16 vCPUs (AMD EPYC, Intel Xeon).", "HSE06 single point, 4 runs (164 atoms): 465 to 847 s each on 16 vCPUs (AMD EPYC, Intel Xeon)."]}